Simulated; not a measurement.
{"series": "Fe adatoms on metals' hcp (10-10) faces", "what_changes": "the substrate's metal", "about": "These values are gathered from the members' own records, and the series may have further members that aren't given here. A pair of members is compared in the methods that have both. The methods disagree on it if two put it in opposite orders, each by more than any stated margin, and it's otherwise too close to tell if one is within that margin. Signs are counted likewise. A percentage is null where the mean size is within the margin. Agreement between methods doesn't show that they're right.", "quantities": [{"quantity": "barrier for hopping, in the easiest direction, in eV", "methods_and_checks": ["Plane-wave PAW in the DFT code. Sites and paths were searched on a learned potential that was corrected to each member's first method, and were converged in every semilocal one, while any hybrid's values are single points. A barrier for hopping is the highest saddle on the lowest route that was found from the adatom's lowest site to a copy of it, less that site's energy. On flat faces, mostly of metals, r²SCAN+rVV10's barriers have a median error of 26% against 87 measurements, which misses our mark of 20%."], "members": [{"member": "Co(10-10)", "RPBE": 0.101, "r²SCAN+rVV10": 0.069}, {"member": "Ru(10-10)", "note": "Its own record lists a doubt.", "PBEsol": 0.287, "RPBE": 0.259}]}, {"quantity": "barrier for hopping, in any other direction, in eV", "methods_and_checks": ["Plane-wave PAW in the DFT code. Sites and paths were searched on a learned potential that was corrected to each member's first method, and were converged in every semilocal one, while any hybrid's values are single points. A barrier for hopping is the highest saddle on the lowest route that was found from the adatom's lowest site to a copy of it, less that site's energy. On flat faces, mostly of metals, r²SCAN+rVV10's barriers have a median error of 26% against 87 measurements, which misses our mark of 20%."], "members": [{"member": "Co(10-10)", "RPBE": 0.981, "r²SCAN+rVV10": 1.135}, {"member": "Ru(10-10)", "note": "Its own record lists a doubt.", "PBEsol": 1.087, "r²SCAN+rVV10": 1.213, "RPBE": 0.948}], "agreement": {"margin": 0.02, "r²SCAN+rVV10 against RPBE": {"on_each_member's_sign": {"agree": 2, "disagree": 0}, "on_each_pair's_order": {"agree": 0, "disagree": 1}, "mean_difference": 0.21, "mean_absolute_difference_as_percent_of_the_mean_size": 21.7, "mean_absolute_difference_in_changes_between_members_as_percent_of_their_mean_size": 336.4}}}, {"quantity": "adsorption energy, in eV", "methods_and_checks": ["Plane-wave PAW in the DFT code. Sites and paths were searched on a learned potential that was corrected to each member's first method, and were converged in every semilocal one, while any hybrid's values are single points. An adsorption energy is from the clean slab and the free atom, and is negative where the atom binds. Against 26 measured adsorption energies of metal atoms, nearly all on metals, r²SCAN+rVV10's median error is 26% (0.53 eV; always guessing the measured median gives 15%), and it binds too strongly in 21. That misses our mark of 10%."], "members": [{"member": "Co(10-10)", "RPBE": -3.797, "r²SCAN+rVV10": -4.468}, {"member": "Ru(10-10)", "note": "Its own record lists a doubt.", "PBEsol": -5.259, "r²SCAN+rVV10": -4.773, "RPBE": -4.076}], "agreement": {"margin": 0.02, "all methods": {"on_each_member's_sign": {"agree": 2, "disagree": 0}, "on_each_pair's_order": {"agree": 1, "disagree": 0}}, "r²SCAN+rVV10 against RPBE": {"on_each_member's_sign": {"agree": 2, "disagree": 0}, "on_each_pair's_order": {"agree": 1, "disagree": 0}, "mean_difference": -0.684, "mean_absolute_difference_as_percent_of_the_mean_size": 17.4, "mean_absolute_difference_in_changes_between_members_as_percent_of_their_mean_size": 9.3}}}]}